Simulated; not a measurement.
{"formula": "MoFe2Pt5", "space_group": "Pbam", "property": "magnetic ground state among collinear orders", "method": {"name": "r²SCAN", "program": "dft", "known_error": "On metals of V to Ni other than oxides and halides in our tests, it told rightly whether a magnet has a net moment or is an antiferromagnet in 82 of 96, made strong magnets' net moments 14% too large on average, and gave moments to 13 of 22 that have no magnetic order. Its competing phases and elements may have used any of our builds. Put on one zero, their energies agreed within 0.13 meV per atom in nine of ten, but about one magnetic run in fifty ended in another state."}, "notes": ["The moments are spins alone, and a site's is that within a sphere whose radius is about 0.4 of its atom's shortest bond.", "A label such as Pt2 counts that element's sites, in the structure's order.", "The values with spin–orbit coupling rest on a further run, with no atom moved and the spins started along c. All the others leave it out.", "r²SCAN puts the magnetic metals Cr, Fe and Co too low in energy beside many of their compounds, so one that has been made can seem unstable, most of all where that element is among its competing phases.", "Plain r²SCAN's moments in the antiferromagnetic metals that we tested were about right where the measured ones are large, but 1 to 2 μB too high where those are about 2 μB or less. Plain r²SCAN also gives moments, small or large, to many metals that have no magnetic order."], "caution": "Some of these results are doubtful; see the notes after them.", "structure": {"cell": {"a": 5.481, "b": 11.049, "c": 3.87}, "sites": [["Mo", "2a", 0, 0, 0], ["Fe", "4h", 0.2539, 0.1261, 0.5], ["Pt", "2c", 0, 0.5, 0], ["Pt", "4g", 0.002, 0.2449, 0], ["Pt", "4h", 0.2424, 0.881, 0.5]], "relaxed_in": "r²SCAN", "starting_structure": "a calculated one from the Alexandria database"}, "values": {"magnetic_order": "antiferromagnetic", "kind_of_order_is_decided_in_this_method": true, "net_moment_μB_per_formula_unit": 0.0, "site_moments_μB": {"Mo": [0.81, -0.81, 0.72, -0.72], "Fe": [3.38, -3.38], "Pt2": [0.12, -0.12, 0.04, -0.04], "Pt3": [0.07, -0.07, 0.0]}, "with_spin_orbit": {"sizes_of_spin_moments_μB": {"Mo": 0.73, "Fe": 3.36}}, "without_it_on_the_same_k_points": {"sizes_of_spin_moments_μB": {"Mo": 0.76, "Fe": 3.38}}, "list_of_orders": [{"order": "the ground state's order (spins opposed in 1/4 of the Fe–Fe pairs at 3.87 Å, all at 3.90 Å and none at 3.93 Å)", "energy_meV_per_magnetic_atom": -61}, {"order": "spins opposed in half of the Fe–Fe pairs at 3.87 Å, none at 3.90 Å and none at 3.93 Å", "energy_meV_per_magnetic_atom": -47}, {"order": "spins opposed in 3/4 of the Fe–Fe pairs at 3.87 Å, none at 3.90 Å and all at 3.93 Å", "energy_meV_per_magnetic_atom": -3.4}, {"order": "parallel spins on Fe with Mo opposed", "energy_meV_per_magnetic_atom": 0}, {"order": "spins opposed in all of the Fe–Fe pairs at 3.87 Å, none at 3.90 Å and none at 3.93 Å", "energy_meV_per_magnetic_atom": 61}]}, "ground_state": {"method": "r²SCAN", "program": "dft", "energy_above_hull_meV_per_atom": 68}, "notes_on_the_results": {"notes": ["By their coarse meshes of k-points, the list's energies can be several meV off.", "Spins are opposed in 2/5 of the Fe–Fe pairs at 3.87 Å and in none at 3.94 Å.", "This is the lowest state found from 15 collinear starts. The list's distances and energies, per Fe, are from rougher runs with fewer k-points, on the structure relaxed from parallel spins. With the two compared states relaxed and with the full k-points, this state lies 64 meV per Fe below the state whose large Fe spins are parallel. The list leaves out further states, from +12.7 up.", "In its magnetic order, a distortion shifts atoms by up to 0.02 Å, which is averaged out in the structure that is given."]}}